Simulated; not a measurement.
{"what": "Decomposition of MoF3 in the gas", "formula": "MoF3", "about": "The first step by which one uncharged molecule falls into two, in the gas, which competes with atomic layer deposition. Routes of several steps, chains of radicals, reactions between molecules and those on surfaces weren't searched, and any of them can be far faster. The molecule is a precursor, a co-reactant or a possible by-product of a cycle that deposits a conductor, and may never have been made. Formulas show which atoms are joined, and no multiple bonds.", "method": {"program": "The DFT code, in Gaussian basis sets, with all electrons and scalar relativity (X2C), but for the values that are marked as in plane waves.", "search": "The learned potential OrbMol-v2 searched each species' shapes, conformers and spins. It also ranked the breaking of every bond outside a ring, and the usual eliminations, in which an atom or group moves through a ring of up to six to another that then leaves. It sought the saddles of up to six with low products. DFT followed the loss of each ligand from a metal, and what the potential found likeliest of the rest. Retro-ene steps, those that break two bonds of a ring, and most within one alkyl group weren't searched.", "structures": "The lowest few forms of each low spin, and the saddles, were relaxed in PBE0-D3(BJ), which also gave the harmonic vibrations. That used x2c-TZVPPall on C and H, and the energies' basis on other atoms.", "energies": "Single points on those structures, each with a search for lower electronic states, in x2c-TZVPPall (quadruple zeta from K on) with added diffuse functions, and with no counterpoise correction. Open shells are unrestricted, and so is a singlet where that lowers it. Each species has the spin that is lowest in ωB97M-V, which is the main method, and a saddle has the molecule's. ωB97M(2) is a double hybrid, which can fail badly for a partly filled d shell.", "CCSD(T)": "On restricted Hartree–Fock orbitals, in x2c-TZVPPall, plus MP2's change on going to x2c-QZVPPall with added diffuse functions. Hf to Hg instead have cc-pwCVTZ-PP and cc-pwCVQZ-PP, with core potentials. The valence is correlated, with any shells just under it. It isn't extrapolated to a complete basis.", "plane_waves": "Four functionals that are used on metals' surfaces are shown for comparison, and enter no rate. They are PAW single points on the same structures and spins, with 10 Å or more between periodic images, and cutoffs centred on 510 or 570 eV. RPBE has no dispersion, and optB88-vdW is close kin to rev-vdW-DF2, so their agreement shows little.", "thermal_terms": "An ideal gas of rigid rotors with unscaled harmonic vibrations, in one conformer. The entropy of modes under about 100 cm⁻¹ is damped by Grimme's formula. All the methods share these terms, and the spin–orbit shift.", "charges_and_bond_orders": "Intrinsic charges come from the DFT code's own form of intrinsic atomic orbitals, and bond orders are Wiberg–Mayer indices in similar orbitals.", "rates": "A channel with a saddle has transition-state theory's rate, with no tunnelling. One without is a rough ceiling, as no path was calculated: the equilibrium constant, times the rate at which its products would rejoin at every collision of hard spheres 5 Å across. That ceiling and kT/h cap every channel. A barrier to rejoining, a change of spin or the need to line up can make the real rate lower by powers of ten. Each is then slowed to 100 Pa of N2 by Lindemann and Hinshelwood's formula, with strong collisions and harmonic states. They're forward rates alone, and an error of 10 kJ/mol changes one 8-fold at 300 °C. The shared entropies' error can be tenfold too, and isn't in the spread."}, "check_against_measurements": "On 30 measured transition metals' bond enthalpies (nearly all to F, Cl or methyl, and none of them to Zr or Hf), ωB97M-V is off by a mean of 18 kJ/mol (4.8%), and passes the marks that were set beforehand. Against 5 measured rates of silanes' and aluminium alkyls' eliminations at high pressure, the rates were off by a mean factor of 18.1 in ωB97M-V, 19.8 in PBE0-D3(BJ) and 86.0 in r²SCAN-D4. As free-energy barriers, in ωB97M-V, 8 differences between them of over 0.2 eV (0.68 on average) were 29% off, and 100% had the right sign. So ωB97M-V missed our pass mark (tenfold, with differences under 50% off and 85% right in sign). No transition metal's rate was checked, nor the slowing at low pressure.", "searched": {"starts_of_the_molecule": 42, "channels_ranked_by_the_learned_potential": 2, "saddles_sought": 0, "saddles_that_it_found": 0}, "channels": [{"reaction": "MoF3 → MoF2 + F", "how": "a ligand leaves the metal", "products_less_the_molecule": {"enthalpy_at_298_K_kJ_per_mol": {"ωB97M-V": 528.5, "PBE0-D3(BJ)": 517.1, "r²SCAN-D4": 530.9, "ωB97M(2)": 527.7, "CCSD(T)": 521.4}, "agreement": "They agree on its sign, and span 14 kJ/mol, or 3% of ωB97M-V's.", "the_same_in_plane_waves": {"rev-vdW-DF2": 568.0, "r²SCAN+rVV10": 534.6, "optB88-vdW": 561.2, "RPBE": 528.5}, "spin–orbit_shift_within_those_kJ_per_mol (self-consistent two-component PBE0's)": -1.8, "PBE0-D3(BJ)_entropy_at_298_K_and_1_bar_J_per_mol_K": 138}, "ceiling_on_the_forward_rate_at_300_°C": {"log10_per_s_in_100_Pa_of_N2": {"ωB97M-V": -34.0, "PBE0-D3(BJ)": -33.0, "r²SCAN-D4": -34.2, "ωB97M(2)": -34.0, "CCSD(T)": -33.4}, "in_ωB97M-V": {"at_high_pressure": {"log10_per_s": -31.0, "Arrhenius_energy_kJ_per_mol": 527, "log10_of_the_prefactor_per_s": 17.0}, "log10_of_the_share_of_10_Pa_of_this_reactant_that_this_step_alone_would_split_at_equilibrium": -18.5}}}], "these_channels_together": {"conditions": "10 Pa of the vapour in 100 Pa of N2. In ωB97M-V at 300 °C the fastest is MoF3 → MoF2 + F, which has only a ceiling. It's for single molecules, with no oligomer counted.", "fastest_of_them_at_300_°C": "the same in every method", "log10_of_the_ceiling_on_the_forward_rate_per_s": {"100 °C": {"ωB97M-V": -59.2, "PBE0-D3(BJ)": -57.7, "r²SCAN-D4": -59.5, "ωB97M(2)": -59.1, "CCSD(T)": -58.2}, "200 °C": {"ωB97M-V": -43.9, "PBE0-D3(BJ)": -42.7, "r²SCAN-D4": -44.2, "ωB97M(2)": -43.8, "CCSD(T)": -43.2}, "300 °C": {"ωB97M-V": -34.0, "PBE0-D3(BJ)": -33.0, "r²SCAN-D4": -34.2, "ωB97M(2)": -34.0, "CCSD(T)": -33.4}, "400 °C": {"ωB97M-V": -27.1, "PBE0-D3(BJ)": -26.3, "r²SCAN-D4": -27.3, "ωB97M(2)": -27.1, "CCSD(T)": -26.6}}, "spread_across_methods_in_powers_of_ten": {"100 °C": 1.9, "200 °C": 1.5, "300 °C": 1.2, "400 °C": 1.0}, "°C_at_which_the_ceiling_on_the_forward_rate_reaches_0.01_per_s": {"ωB97M-V": "over 800", "PBE0-D3(BJ)": "over 800", "r²SCAN-D4": "over 800", "ωB97M(2)": "over 800", "CCSD(T)": "over 800"}, "°C_at_which_MoF3 → MoF2 + F_alone_would_split_1%_of_10_Pa_of_its_reactant_at_equilibrium": {"ωB97M-V": "over 800", "PBE0-D3(BJ)": "over 800", "r²SCAN-D4": "over 800", "ωB97M(2)": "over 800", "CCSD(T)": "over 800"}}, "species": [{"species": "MoF3", "spin_in_ωB97M-V": "quartet", "spins_relaxed_in_DFT": ["doublet", "quartet"], "other_low_spins'_electronic_energies_over_it_kJ_per_mol": {"broken-symmetry doublet": {"ωB97M-V": 59.5, "PBE0-D3(BJ)": 64.4, "r²SCAN-D4": 52.3, "ωB97M(2)": 64.7}}, "in_PBE0-D3(BJ)": {"ligands": [{"ligand": "F", "count": 3, "distances_Å": {"Mo–F": [1.852]}, "summed_bond_order": 0.8, "intrinsic_charge_e": -0.5}], "centre's_charge_e": {"intrinsic": 1.51, "Bader": 1.95}, "dipole_moment_D": 0.0, "highest_filled_level_eV": -7.34, "orbital_gap_eV": 4.68, "zero_point_energy_kJ_per_mol": 15.2, "entropy_at_298_K_J_per_mol_K": 312, "atoms_Å": "Mo 0.000 0.000 0.000; F 0.417 0.969 1.522; F -1.483 0.458 -1.011; F 1.065 -1.426 -0.511"}}, {"species": "MoF2", "spin_in_ωB97M-V": "quintet", "spins_relaxed_in_DFT": ["singlet", "triplet", "quintet"], "other_low_spins'_electronic_energies_over_it_kJ_per_mol": {"broken-symmetry triplet": {"ωB97M-V": 63.2, "PBE0-D3(BJ)": 74.5, "r²SCAN-D4": 68.7, "ωB97M(2)": 65.4}}, "in_PBE0-D3(BJ)": {"ligands": [{"ligand": "F", "count": 2, "distances_Å": {"Mo–F": [1.871]}, "summed_bond_order": 0.79, "intrinsic_charge_e": -0.54}], "centre's_charge_e": {"intrinsic": 1.07, "Bader": 1.36}, "atoms_Å": "Mo 0.000 0.000 0.000; F 0.681 1.119 1.335; F 0.050 -1.851 -0.268"}}, {"species": "F", "spin_in_ωB97M-V": "doublet"}], "relaxed_again_in_plane_waves": {"method": "From the same search, relaxed in rev-vdW-DF2 with the spin held, and with vibrations by finite differences. Its entropy is harmonic, at 1 bar, with softer modes raised to 50 cm⁻¹.", "species": [{"species": "MoF3", "in_rev-vdW-DF2": {"spin": "quartet", "entropy_at_298_K_J_per_mol_K": 314, "wavenumbers_cm⁻¹_(imaginary_as_negative)": "146 163 163 647 682 683"}, "other_low_spins'_electronic_energies_over_it_kJ_per_mol": {"doublet": {"rev-vdW-DF2": 51.2, "r²SCAN+rVV10": 49.4, "optB88-vdW": 49.9, "RPBE": 54.5}}}]}, "run_times": ["search over shapes, conformers and spins, with the learned potential OrbMol-v2, 2 runs (3 to 4 atoms): 18 to 20 s each on 4 vCPUs (AMD EPYC).", "rev-vdW-DF2 relaxations and vibrations in plane waves, in the DFT code (4 atoms): 2,419 s on 8 vCPUs (AMD EPYC).", "single points in four functionals in plane waves, in the DFT code, 5 runs (1 to 4 atoms): 52 to 119 s each on 8 vCPUs (AMD EPYC).", "PBE0-D3(BJ) relaxations and vibrations, in the DFT code, 3 runs (1 to 4 atoms): 5 to 1,331 s each on 4 vCPUs (AMD EPYC).", "single points in four functionals, with PBE0's charges and bond orders, in the DFT code, 5 runs (1 to 4 atoms): 7 to 128 s each on 4 vCPUs (AMD EPYC).", "survey of the ways to fall apart, with the learned potential OrbMol-v2 (4 atoms): 28 s on 4 vCPUs (AMD EPYC).", "PBE0 single points without and with spin–orbit coupling, in the DFT code, 3 runs (2 to 4 atoms): 4 to 27 s each on 4 vCPUs (AMD EPYC).", "CCSD(T) in a triple-zeta basis, and MP2 in a quadruple-zeta one, in the DFT code (4 atoms): 64 s on 8 vCPUs (AMD EPYC).", "CCSD(T) in a triple-zeta basis, and MP2 in a quadruple-zeta one, in the DFT code, 2 runs (1 to 3 atoms): 4 to 52 s each on 4 vCPUs (AMD EPYC)."]}